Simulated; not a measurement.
{"formula": "Sr4Fe3MoO12", "space_group": "Im-3m", "property": "band gap", "method": {"name": "HSE06, without phonons or spin–orbit coupling", "program": "dft", "known_error": "In our tests on 44 magnetic insulators of 3d metals, HSE06 missed the measured gap, mostly an edge of absorption, by 0.7 eV on average, and was usually too wide."}, "notes": ["HSE06 can hold up moments and open a false gap in a compound that is really a metal, as many with one d electron or a mixed valence are.", "The remaining notes are on the crystal's structure and ground state.", "r²SCAN+U can choose the wrong magnetic order, or give one to a crystal that really has none."], "caution": "The crystal's structure or ground state is in some doubt; see the notes after the results.", "structure": {"cell": {"a": 7.845}, "sites": [["Sr", "8c", 0.25, 0.25, 0.25], ["Fe", "6b", 0, 0.5, 0.5], ["Mo", "2a", 0, 0, 0], ["O", "12d", 0.25, 0, 0.5], ["O", "12e", 0.2415, 0, 0]], "relaxed_in": "r²SCAN+U (U = 2.5 eV on Fe and 2.7 eV on Mo)", "starting_structure": "a calculated one from the Alexandria database"}, "values": {"band_gap_eV": 1.32, "gap_type": null, "least_direct_gap_eV": null, "sizes_of_the_largest_moments_within_atomic_spheres_μB": {"Fe": 3.95, "O": 0.12}}, "ground_state": {"method": "r²SCAN+U", "program": "dft", "energy_above_hull_meV_per_atom": 14, "band_gap_eV": 0.52, "magnetic_order": "antiferromagnetic"}, "notes_on_the_results": {"notes": ["Whether the gap is direct is left open, since the calculated cell, of 40 atoms, is nearly 8 copies of a smaller one, whose bands it folds together.", "The remaining notes are on the crystal's structure and ground state.", "Another structure of this formula, one from the Materials Project in space group P4/mmm, lies 6 meV per atom below the crystal.", "In its magnetic order, a distortion strains the crystal by up to 1.0% and shifts atoms by up to 0.05 Å, which is averaged out in the structure that is given."]}, "run_times": {"this_property": ["HSE06 single point with band energies (40 atoms, 3×3×3 k-mesh, bands at 5 k-points, spin-polarised): 55 s on 32 vCPUs (AMD EPYC)."]}}